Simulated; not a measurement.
{"formula": "Cs2BaUSe4", "space_group": "P2/m", "property": "effective masses", "method": {"name": "r²SCAN+rVV10 without spin–orbit coupling or phonons, as the bare bands' conductivity masses, averaged over each edge's carriers at 300 K", "program": "The DFT code and BoltzTraP2 26.3.1", "known_error": "We have no test on magnets or on f bands, whose masses depend strongly on the functional."}, "notes": ["A carrier's mass is the harmonic mean over directions.", "The distance to the next band is the least at one k-point, among the states within 0.1 eV of the edge.", "A density-of-states mass is that of one band with both spins which would hold as many carriers.", "The moments are held in their order, which a real crystal may have lost at 300 K. Another order, even of nearly the same energy, can halve or double a heavy mass.", "Values are capped at 50 mₑ. A heavier mass is only rough, and the interpolation's noise can make it far too light.", "In reality an actinide's 5f bands are much changed by spin–orbit coupling and by correlation, which are left out, so the figures for any edge that is made of them are only a rough guide.", "Coordinates of k are in the reciprocal axes of the conventional cell.", "The remaining notes are on the crystal's structure and ground state.", "A partly filled 5f shell has several states in r²SCAN, and a calculation can end in one that is up to 0.1 eV per atom above the lowest, with another gap and another ranking of the magnetic orders.", "The ground state's moments on uranium are the spins alone, without the orbital moments that spin–orbit coupling brings. The real moments on uranium, and their order, may be quite different, or they may vanish.", "r²SCAN puts the filled 5f levels of uranium too high and the empty ones too low, so the real gap may be much wider than r²SCAN's.", "r²SCAN+rVV10 can choose the wrong magnetic order, or give one to a crystal that really has none."], "caution": "Some of these results are doubtful; see the notes after them.", "structure": {"cell": {"a": 7.911, "b": 4.467, "c": 8.66, "beta": 107.17}, "sites": [["Cs", "1a", 0, 0, 0], ["Cs", "1e", 0.5, 0.5, 0], ["Ba", "1f", 0, 0.5, 0.5], ["U", "1g", 0.5, 0, 0.5], ["Se", "2m", 0.2726, 0, 0.6945], ["Se", "2n", 0.2969, 0.5, 0.3114]], "relaxed_in": "r²SCAN+rVV10", "starting_structure": "a calculated one from the Alexandria database"}, "values": {"electron_mass_mₑ": 2.8, "electron_masses_by_direction_mₑ": {"at 5° from a": 1.9, "along b": 2.0, "at 5° from the normal to the ab plane": 34}, "electron_density_of_states_mass_mₑ": 2.2, "effective_density_of_conduction_states_at_300_K_per_cm3": 8.2e+19, "conduction_bottom_at": "zone-boundary point k = (0, 0.5, 0.5)", "distance_to_the_next_conduction_band_of_its_spin_eV": 0.22, "distance_to_the_conduction_bottom_of_the_other_spin_eV": 0.99, "hole_mass_mₑ": 2.3, "hole_masses_by_direction_mₑ": {"along b": 0.81, "at 3° from the normal to the bc plane": 15, "at 3° from c": "over 50"}, "hole_density_of_states_mass_mₑ": 2.5, "effective_density_of_valence_states_at_300_K_per_cm3": 9.8e+19, "valence_top_at": "Γ", "distance_to_the_next_valence_band_of_its_spin_eV": 0.28, "distance_to_the_valence_top_of_the_other_spin_eV": 0.93}, "ground_state": {"method": "r²SCAN+rVV10", "program": "dft", "energy_above_hull_meV_per_atom": 0, "magnetic_order": "ferromagnetic", "kind_of_order_is_decided_in_this_method": false}, "notes_on_the_results": {"notes": ["Holes, whose edge lies at Γ: 0.81 mₑ along b, 15.2 at 3° from the normal to the bc plane and 54 at 3° from c, with a harmonic mean of 2.28. Their density-of-states mass, that of one band with both spins which would hold as many carriers as all their valleys do, is 2.48 mₑ. At the edge's own wavevector, the next band of its spin lies 0.36 eV lower. Among the states within 0.1 eV of the edge, that vertical distance falls to about 0.28 eV. The other spin's edge lies about 0.93 eV lower.", "The gap of these bands, 0.55 eV, is well under HSE06's, 2.25, so their edges may be other states than the real ones, or have other shapes.", "The remaining notes are on the crystal's structure and ground state.", "The magnetic order is undecided, since the lowest states are too close to rank with confidence."]}, "run_times": {"this_property": ["r²SCAN+rVV10 single point with band energies, 5 runs (8 atoms, 140 k-points, spin-polarised): from 19 s (bands at 320 k-points) to 42 s (bands at 253 k-points) on 16 vCPUs, summing to 2.7 min.", "BoltzTraP2, band interpolation and Boltzmann transport (8 atoms, 5 bands, 561 irreducible k-points): 6 s on 4 vCPUs (AMD EPYC).", "Together these used 44 vCPU-minutes."]}}